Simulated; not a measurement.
{"formula": "As2S3", "space_group": "P2_1/c", "property": "point defect", "of": {"defect": "S on As's site", "site": ["As", "4e", 0.0992, 0.3075, 0.2342]}, "method": {"name": "r²SCAN+rVV10 supercell at one k-point, searched from several starting structures in PBEsol, corrected for its size, and set against HSE06's band edges", "program": "VASP 6.6.1, with our DFT code for the band edges and the permittivity, and pydefect 0.10.1 for the correction", "known_error": "This sort of defect wasn't checked systematically, but donors' levels deeper than 0.1 eV were 0.4 eV from measured ones on average, and anion vacancies' 0.6 eV; formation energies were 0.5 eV off for Schottky and Frenkel pairs, nearly all in halides, and a like calculation of neutral oxygen vacancies was 0.8 eV off."}, "notes": ["The remaining notes are on the crystal's structure and ground state.", "The gap in r²SCAN+rVV10 is typically 20 to 30% too narrow, by our tests."], "caution": "Some of these results are doubtful; see the notes after them.", "values": {"host_band_gap_eV": 2.72, "stable_charges": [1, -1], "further_charges_may_be_stable": true, "transition_levels": [{"charges": "+1/-1", "above_valence_band_eV": 1.31, "below_conduction_band_eV": 1.42}], "formation_energy_with_fermi_level_at_valence_band_top_eV": {"+1": -0.06, "0": 1.26, "-1": 2.55}, "formation_energy_with_fermi_level_in_mid_gap_eV": 1.19, "growth_for_these_energies": {"favours_the_defect": "most", "chemical_potentials_from_elements_at_0_K_eV": {"S": 0.0, "As": -0.43}, "in_equilibrium_with": ["elemental S"]}, "opposite_growth": {"chemical_potentials_from_elements_at_0_K_eV": {"S": -0.21, "As": -0.12}, "in_equilibrium_with": ["solid As₄S₄ from the Materials Project"], "adds_to_formation_energy_eV": 0.52}}, "structure": {"cell": {"a": 4.28, "b": 9.634, "c": 12.196, "beta": 110.07}, "sites": [["As", "4e", 0.0992, 0.3075, 0.2342], ["As", "4e", 0.3762, 0.179, 0.0129], ["S", "4e", 0.0569, 0.7061, 0.1224], ["S", "4e", 0.1672, 0.1028, 0.1517], ["S", "4e", 0.3865, 0.6222, 0.9007]], "relaxed_in": "r²SCAN+rVV10", "starting_structure": "a measured one from the Crystallography Open Database"}, "ground_state": {"method": "r²SCAN+rVV10", "program": "our DFT code", "energy_above_hull_meV_per_atom": 0, "magnetic_order": "none"}, "notes_on_the_results": {"notes": ["Charges from +1 to −1 were calculated, in a supercell of 60 atoms whose images lie 9.6 Å apart. There, at one mean-value k-point, away from Γ, VASP relaxed ten defect structures with PBEsol, and then, with r²SCAN+rVV10, the best at each charge that the defect held. A relaxation stops, often at its first step in the second functional, once it is predicted to gain under 4 meV more in the first or 8 meV in the second, and that gain is counted. One that runs out of steps may have up to 50 meV left. The size correction (after Kumagai and Oba) uses a static permittivity of 5.7 to 12.7 by axis. Of two sites it is on the one that is lowest at a charge of +1, by 0.02 eV in PBEsol. Its other charges were started only there, and on another site its levels may differ.", "Aligned by the mean electrostatic potential, HSE06's valence-band top lies 0.35 eV below r²SCAN+rVV10's, and its conduction-band bottom 0.29 eV above r²SCAN+rVV10's, whose gap is 2.09 eV with the supercell's settings. Unless it is said below, a deep level stays put while those edges move, so its depth changes by that edge's shift.", "The level (+1/−1) takes more than one electron at once, but there the charge 0 lies 0.02 eV higher, so near that a negative U isn't shown.", "At a charge of +1, it has 2 S at 2.03 to 2.07 Å, where As had 3 S at 2.27 to 2.29 Å, and lies 0.5 Å off the site, and one S atom has moved 1.0 Å away from the defect's site. At a charge of −1, it has 2 S at 2.05 Å, where As had 3 S at 2.27 to 2.29 Å, and lies 1.2 Å off the site, and 3 S atoms have moved 0.7 to 0.8 Å off their sites.", "At a charge of +1 the defect can capture an electron from the conduction-band bottom, which frees 1.40 eV. Its luminescence isn't settled, since with the atoms held the charge of 0 didn't stay on the defect, so these numbers are only for information. The atoms then move, by 6.8 amu^½ Å in mass-weighted distance, and give 0.95 eV to phonons, so the emission peaks at 0.44 eV. Of that relaxation, 0.04 eV is the correction for the cell's size, mostly for the ions' polarisation beyond it. The motion and its forces are only those within the cell. By the forces that set off that motion, the phonons' mean energy is 13 meV, and so the Huang–Rhys factor is 74. That makes the band 0.26 eV wide at half its height in the cold, and 0.53 eV at 300 K. The two states' parabolas cross 0.05 eV up, which is the classical barrier to capture without light. Any error in HSE06's gap passes into these energies. This capture is at the level (+1/0), 1.32 eV above the valence-band top and 1.40 eV below the conduction-band bottom. That isn't among the levels above, since the state at a charge of 0 misses being stable by 0.02 eV where it comes nearest. In that state, with one unpaired electron and 71% of the atoms' spin on two S, it has 2 S at 2.04 Å, where As had 3 S at 2.27 to 2.29 Å, and lies 0.4 Å off the site.", "With the Fermi level less than 0.06 eV above the valence-band top, or less than 0.17 eV below the conduction-band bottom, its energy is below zero, so it would form until it had pushed the Fermi level back.", "Only the nearest neighbours are listed, so longer bonds may be left out. HSE06 often makes so wide a gap too narrow, by a few tenths of an eV or, in the widest, by over 2 eV, so levels may lie further from one edge or both than is given, and one just inside the true gap may be missed. The edges' error also passes into the formation energies of charged states, and of those with a shallow or localised carrier."]}, "run_times": {"this_property": ["Our DFT code, r²SCAN single point (20 atoms, 20 k-points): 9 s on 4 vCPUs (AMD EPYC).", "Our DFT code, r²SCAN single point (20 atoms, 84 k-points): 10 s on 16 vCPUs (AMD EPYC).", "Our DFT code, r²SCAN single point with band energies, 4 runs (20 atoms): from 6 s (20 k-points, bands at 37 k-points) to 14 s (20 k-points, bands at 72 k-points) on 16 vCPUs (AMD EPYC), summing to 38 s.", "Our DFT code, HSE06 single point with band energies (20 atoms, 24 k-points, bands at 1 k-point): 3.0 min on 16 vCPUs (AMD EPYC).", "Our DFT code, r²SCAN DFPT Γ-point phonons, permittivity and Born charges with their ground state (20 atoms, 45 k-points, 45-point k-mesh for the density and further k-points of its own for the field's response): 2.1 min on 16 vCPUs (AMD EPYC).", "pydefect, finite-size charge corrections, 10 runs: 3 s each on 4 vCPUs (AMD EPYC), summing to 30 s.", "Its runs, timed or not, include those on the perfect crystal, and any on an element, but not those behind its hull of competing phases."]}}